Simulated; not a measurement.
{"formula": "CrV5(PO4)6", "space_group": "P1", "property": "magnetic ground state among collinear orders", "method": {"name": "r²SCAN+U (U = 1 eV on Cr and 1 eV on V)", "program": "dft", "known_error": "On oxides and halides with a U in our tests, it told rightly whether a magnet has a net moment or is an antiferromagnet in 158 of 184, missed measured ordered moments by 0.3 μB on average, and gave an order to 10 of 11 that really have none. Its competing phases and elements may have used any of our builds. Put on one zero, their energies agreed within 0.13 meV per atom in nine of ten, but about one magnetic run in fifty ended in another state."}, "notes": ["The moments are spins alone, and a site's is that within a sphere whose radius is about 0.4 of its atom's shortest bond.", "A label such as V5 counts that element's sites, in the structure's order.", "In our tests on oxides, the gap in r²SCAN with a U missed measured ones by 0.5 eV on average, and was about as often too wide as too narrow.", "With a U, an order of the d orbitals can distort a crystal far more than it really does."], "caution": "Some of these results are doubtful; see the notes after them.", "values": {"magnetic_order": "ferrimagnetic", "kind_of_order_is_decided_in_this_method": false, "net_moment_μB_per_formula_unit": 1.0, "magnetisation_T": 0.027, "site_moments_μB": {"Cr": 2.37, "V5": -1.59, "V4": 1.48, "V3": -1.48, "V2": 1.57, "V1": -1.47}, "list_of_orders": [{"order": "spins opposed in all of the Cr–V5 pairs at 2.89 Å, none of the V4–V5 pairs at 2.90 Å and all of the V2–V3 pairs at 2.90 Å", "energy_meV_per_magnetic_atom": -3.1}, {"order": "Cr opposed to V (spins opposed in all of the Cr–V5 pairs at 2.89 Å, none of the V4–V5 pairs at 2.90 Å and none of the V2–V3 pairs at 2.90 Å)", "energy_meV_per_magnetic_atom": -3.1}, {"order": "spins opposed in all of the Cr–V5 pairs at 2.89 Å, none of the V4–V5 pairs at 2.90 Å and none of the V2–V3 pairs at 2.90 Å", "energy_meV_per_magnetic_atom": -2.4}, {"order": "parallel spins", "energy_meV_per_magnetic_atom": 0}, {"order": "the ground state's order (spins opposed in all of the Cr–V5 pairs at 2.89 Å and all of the V4–V5 pairs at 2.90 Å)", "energy_meV_per_magnetic_atom": 1.5}]}, "structure": {"cell": {"a": 8.265, "b": 8.365, "c": 8.374, "alpha": 61.35, "beta": 61.89, "gamma": 61.99}, "sites": [["Cr", "1a", 0, 0, 0], ["V", "1a", 0.216, 0.2179, 0.2186], ["V", "1a", 0.3589, 0.3593, 0.3588], ["V", "1a", 0.5031, 0.4996, 0.4993], ["V", "1a", 0.7154, 0.7188, 0.7183], ["V", "1a", 0.8577, 0.8574, 0.8603], ["P", "1a", 0.1097, 0.4016, 0.815], ["P", "1a", 0.3122, 0.9021, 0.6105], ["P", "1a", 0.4018, 0.8171, 0.1106], ["P", "1a", 0.6104, 0.3126, 0.9035], ["P", "1a", 0.814, 0.1076, 0.3983], ["P", "1a", 0.9057, 0.6114, 0.3155], ["O", "1a", 0.0374, 0.2471, 0.8551], ["O", "1a", 0.1055, 0.92, 0.7659], ["O", "1a", 0.1118, 0.4565, 0.3], ["O", "1a", 0.183, 0.3628, 0.9685], ["O", "1a", 0.2482, 0.855, 0.0373], ["O", "1a", 0.2639, 0.4205, 0.6105], ["O", "1a", 0.2971, 0.1063, 0.4551], ["O", "1a", 0.3513, 0.7481, 0.5419], ["O", "1a", 0.3623, 0.9677, 0.1839], ["O", "1a", 0.4215, 0.6109, 0.2638], ["O", "1a", 0.455, 0.2968, 0.1068], ["O", "1a", 0.4652, 0.8628, 0.6863], ["O", "1a", 0.5399, 0.3504, 0.7483], ["O", "1a", 0.6075, 0.2612, 0.4159], ["O", "1a", 0.609, 0.8023, 0.9555], ["O", "1a", 0.6825, 0.468, 0.8625], ["O", "1a", 0.7528, 0.5346, 0.3549], ["O", "1a", 0.7644, 0.1078, 0.9223], ["O", "1a", 0.7995, 0.953, 0.6027], ["O", "1a", 0.8541, 0.038, 0.2443], ["O", "1a", 0.8642, 0.6823, 0.4684], ["O", "1a", 0.9218, 0.7649, 0.1106], ["O", "1a", 0.9544, 0.6059, 0.7992], ["O", "1a", 0.9657, 0.1856, 0.3588]], "relaxed_in": "r²SCAN+U (U = 1 eV on Cr and 1 eV on V)", "starting_structure": "a calculated one from the Alexandria database"}, "ground_state": {"method": "r²SCAN+U", "program": "dft", "energy_above_hull_meV_per_atom": 51}, "notes_on_the_results": {"notes": ["By their coarse meshes of k-points, the list's energies can be several meV off.", "The crystal's relaxation began in space group R3 with 36 atoms in the primitive cell, and didn't keep that symmetry.", "The magnetic order is undecided, since the lowest states are too close to rank with confidence. One of them has a net moment of 3.0 μB per formula unit, and the values are for another. Spins are opposed in all of the V4–V5 pairs at 2.84 Å and in all of the V1–V2 pairs at 2.85 Å.", "This is the lowest state found from 48 collinear starts. The list's distances and energies, per Cr or V atom, are from rougher runs with fewer k-points, on the structure relaxed from parallel spins. With the two compared states relaxed and with the full k-points, this state lies 10.3 meV per Cr or V atom below parallel spins. The order that is lowest in the list has no final run to set against this one, so the pattern of the opposed spins is in doubt. The list leaves out further states, from +0.2 up.", "This order ends lower than in the list, after a relaxation that strains the crystal by up to 1.1% and shifts atoms by up to 0.04 Å.", "The electrons with a U may settle in several states, and this is the lowest that a search found in this cell. The orbitals with a U have less symmetry than the starting structure, and the atoms were free to follow. A run that starts from free atoms' orbitals, with high parallel spins, ends instead in a metal. That lies 20 meV per atom above the lowest state that a search of the orbitals finds, with both on a starting guess that a learned potential had relaxed and DFT hadn't."]}}